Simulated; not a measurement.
{"series": "Core levels after adsorption of SiMe2(NMe2)2 on the bare (110) faces of zinc-blende semiconductors", "what_changes": "the compound", "about": "These values are gathered from the members' own records, and the series may have further members that aren't given here. A pair of members is compared in the methods that have both. The methods disagree on it if two put it in opposite orders, each by more than any stated margin, and it's otherwise too close to tell if one is within that margin. Signs are counted likewise. A percentage is null where the mean size is within the margin. Agreement between methods doesn't show that they're right.", "quantities": [{"quantity": "Si 2p3/2 binding energy from the clean face's vacuum level, in eV", "methods_and_checks": ["Plane-wave PAW DFT in VASP 6.6.1, as the difference of total energies with and without a core hole, corrected on a surface for the hole's periodic images. Each functional takes the same structure, which r²SCAN+rVV10 in our DFT code relaxed, mostly from a learned potential's proposal. Each element's binding energies are tied to one measured line, so the functionals' agreement on their size shows little, and it's their changes between members that test them. The runs have a frozen core, and on our test molecules r²SCAN's 2p shifts of Al, Si, P and S were on average 6 to 7% larger than all-electron PySCF's, by up to 0.6 eV, and some metals' were off by as large a share or more. A small shift whose initial- and final-state parts nearly cancel can be off by a larger one. A member with unlike atoms of an element gives the sort that its note names. Unless the quantity names an element, that atom can be of another element from one member to the next, as the one that binds comes first. Outside metals each face has its own zero, its vacuum level, so a change of binding energy between faces includes that of their potentials, and spectra wouldn't show it as it stands. Members can differ in their site and coverage, and their own records have the known errors."], "members": [{"member": "bare GaAs(110)", "note": "2p3/2 of Si in SiMe2(NMe2)2, bonded to 2 N and 2 C; its sort is unchecked against measurements", "r²SCAN": 106.45, "HSE06": 106.47, "PBEsol": 106.36}, {"member": "bare InP(110)", "note": "2p3/2 of Si in SiMe2(NMe2)2, bonded to 2 N and 2 C; its sort is unchecked against measurements", "r²SCAN": 106.26, "HSE06": 106.27, "PBEsol": 106.17}, {"member": "bare In₀.₅Ga₀.₅As(110)", "note": "2p3/2 of Si in SiMe2(NMe2)2, bonded to 2 N and 2 C; its sort is unchecked against measurements", "r²SCAN": 106.21, "HSE06": 106.24, "PBEsol": 106.12}], "agreement": {"margin": 0.1, "all methods": {"on_each_member's_sign": {"agree": 3, "disagree": 0}, "on_each_pair's_order": {"agree": 2, "disagree": 0, "too_close_to_tell": 1}}, "HSE06 against r²SCAN": {"on_each_member's_sign": {"agree": 3, "disagree": 0}, "on_each_pair's_order": {"agree": 2, "disagree": 0, "too_close_to_tell": 1}, "mean_difference": 0.02, "mean_absolute_difference_as_percent_of_the_mean_size": 0.0, "mean_absolute_difference_in_changes_between_members_as_percent_of_their_mean_size": 8.3}, "PBEsol against r²SCAN": {"on_each_member's_sign": {"agree": 3, "disagree": 0}, "on_each_pair's_order": {"agree": 2, "disagree": 0, "too_close_to_tell": 1}, "mean_difference": -0.09, "mean_absolute_difference_as_percent_of_the_mean_size": 0.1, "mean_absolute_difference_in_changes_between_members_as_percent_of_their_mean_size": 0.0}}}, {"quantity": "shift from free SiMe2(NMe2)2's Si bonded to 2 N and 2 C, in eV", "methods_and_checks": ["Plane-wave PAW DFT in VASP 6.6.1, as the difference of total energies with and without a core hole, corrected on a surface for the hole's periodic images. Each functional takes the same structure, which r²SCAN+rVV10 in our DFT code relaxed, mostly from a learned potential's proposal. Each element's binding energies are tied to one measured line, so the functionals' agreement on their size shows little, and it's their changes between members that test them. The runs have a frozen core, and on our test molecules r²SCAN's 2p shifts of Al, Si, P and S were on average 6 to 7% larger than all-electron PySCF's, by up to 0.6 eV, and some metals' were off by as large a share or more. A small shift whose initial- and final-state parts nearly cancel can be off by a larger one. A member with unlike atoms of an element gives the sort that its note names. Unless the quantity names an element, that atom can be of another element from one member to the next, as the one that binds comes first. Outside metals each face has its own zero, its vacuum level, so a change of binding energy between faces includes that of their potentials, and spectra wouldn't show it as it stands. Members can differ in their site and coverage, and their own records have the known errors."], "members": [{"member": "bare GaAs(110)", "note": "2p3/2 of Si in SiMe2(NMe2)2, bonded to 2 N and 2 C; counted from free SiMe2(NMe2)2's Si bonded to 2 N and 2 C; its sort is unchecked against measurements", "r²SCAN": 0.51, "HSE06": 0.5, "PBEsol": 0.45}, {"member": "bare InP(110)", "note": "2p3/2 of Si in SiMe2(NMe2)2, bonded to 2 N and 2 C; counted from free SiMe2(NMe2)2's Si bonded to 2 N and 2 C; its sort is unchecked against measurements", "r²SCAN": 0.32, "HSE06": 0.3, "PBEsol": 0.27}, {"member": "bare In₀.₅Ga₀.₅As(110)", "note": "2p3/2 of Si in SiMe2(NMe2)2, bonded to 2 N and 2 C; counted from free SiMe2(NMe2)2's Si bonded to 2 N and 2 C; its sort is unchecked against measurements", "r²SCAN": 0.27, "HSE06": 0.27, "PBEsol": 0.22}], "agreement": {"margin": 0.1, "all methods": {"on_each_member's_sign": {"agree": 3, "disagree": 0}, "on_each_pair's_order": {"agree": 2, "disagree": 0, "too_close_to_tell": 1}}, "HSE06 against r²SCAN": {"on_each_member's_sign": {"agree": 3, "disagree": 0}, "on_each_pair's_order": {"agree": 2, "disagree": 0, "too_close_to_tell": 1}, "mean_difference": -0.01, "mean_absolute_difference_as_percent_of_the_mean_size": 2.7, "mean_absolute_difference_in_changes_between_members_as_percent_of_their_mean_size": 8.3}, "PBEsol against r²SCAN": {"on_each_member's_sign": {"agree": 3, "disagree": 0}, "on_each_pair's_order": {"agree": 2, "disagree": 0, "too_close_to_tell": 1}, "mean_difference": -0.0533, "mean_absolute_difference_as_percent_of_the_mean_size": 14.5, "mean_absolute_difference_in_changes_between_members_as_percent_of_their_mean_size": 4.2}}}, {"quantity": "N 1s binding energy from the clean face's vacuum level, in eV", "methods_and_checks": ["Plane-wave PAW DFT in VASP 6.6.1, as the difference of total energies with and without a core hole, corrected on a surface for the hole's periodic images. Each functional takes the same structure, which r²SCAN+rVV10 in our DFT code relaxed, mostly from a learned potential's proposal. Each element's binding energies are tied to one measured line, so the functionals' agreement on their size shows little, and it's their changes between members that test them. The runs have a frozen core, and on our test molecules r²SCAN's 2p shifts of Al, Si, P and S were on average 6 to 7% larger than all-electron PySCF's, by up to 0.6 eV, and some metals' were off by as large a share or more. A small shift whose initial- and final-state parts nearly cancel can be off by a larger one. A member with unlike atoms of an element gives the sort that its note names. Unless the quantity names an element, that atom can be of another element from one member to the next, as the one that binds comes first. Outside metals each face has its own zero, its vacuum level, so a change of binding energy between faces includes that of their potentials, and spectra wouldn't show it as it stands. Members can differ in their site and coverage, and their own records have the known errors."], "members": [{"member": "bare GaAs(110)", "note": "1s of N in SiMe2(NMe2)2, bonded to 2 C and Si, and to Ga of the surface; its sort is unchecked against measurements", "r²SCAN": 404.35, "HSE06": 404.39, "PBEsol": 404.42}, {"member": "bare InP(110)", "note": "1s of N in SiMe2(NMe2)2, bonded to 2 C and Si, and to In of the surface; its sort is unchecked against measurements", "r²SCAN": 404.06, "HSE06": 404.1, "PBEsol": 404.15}, {"member": "bare In₀.₅Ga₀.₅As(110)", "note": "1s of N in SiMe2(NMe2)2, bonded to 2 C and Si, and to In of the surface; its sort is unchecked against measurements", "r²SCAN": 404.0, "HSE06": 404.06, "PBEsol": 404.08}], "agreement": {"margin": 0.1, "all methods": {"on_each_member's_sign": {"agree": 3, "disagree": 0}, "on_each_pair's_order": {"agree": 2, "disagree": 0, "too_close_to_tell": 1}}, "HSE06 against r²SCAN": {"on_each_member's_sign": {"agree": 3, "disagree": 0}, "on_each_pair's_order": {"agree": 2, "disagree": 0, "too_close_to_tell": 1}, "mean_difference": 0.0467, "mean_absolute_difference_as_percent_of_the_mean_size": 0.0, "mean_absolute_difference_in_changes_between_members_as_percent_of_their_mean_size": 5.7}, "PBEsol against r²SCAN": {"on_each_member's_sign": {"agree": 3, "disagree": 0}, "on_each_pair's_order": {"agree": 2, "disagree": 0, "too_close_to_tell": 1}, "mean_difference": 0.08, "mean_absolute_difference_as_percent_of_the_mean_size": 0.0, "mean_absolute_difference_in_changes_between_members_as_percent_of_their_mean_size": 5.7}}}, {"quantity": "shift from free SiMe2(NMe2)2's N bonded to 2 C and Si, in eV", "methods_and_checks": ["Plane-wave PAW DFT in VASP 6.6.1, as the difference of total energies with and without a core hole, corrected on a surface for the hole's periodic images. Each functional takes the same structure, which r²SCAN+rVV10 in our DFT code relaxed, mostly from a learned potential's proposal. Each element's binding energies are tied to one measured line, so the functionals' agreement on their size shows little, and it's their changes between members that test them. The runs have a frozen core, and on our test molecules r²SCAN's 2p shifts of Al, Si, P and S were on average 6 to 7% larger than all-electron PySCF's, by up to 0.6 eV, and some metals' were off by as large a share or more. A small shift whose initial- and final-state parts nearly cancel can be off by a larger one. A member with unlike atoms of an element gives the sort that its note names. Unless the quantity names an element, that atom can be of another element from one member to the next, as the one that binds comes first. Outside metals each face has its own zero, its vacuum level, so a change of binding energy between faces includes that of their potentials, and spectra wouldn't show it as it stands. Members can differ in their site and coverage, and their own records have the known errors."], "members": [{"member": "bare GaAs(110)", "note": "1s of N in SiMe2(NMe2)2, bonded to 2 C and Si, and to Ga of the surface; counted from free SiMe2(NMe2)2's N bonded to 2 C and Si; its sort is unchecked against measurements", "r²SCAN": 0.7, "HSE06": 0.71, "PBEsol": 0.61}, {"member": "bare InP(110)", "note": "1s of N in SiMe2(NMe2)2, bonded to 2 C and Si, and to In of the surface; counted from free SiMe2(NMe2)2's N bonded to 2 C and Si; its sort is unchecked against measurements", "r²SCAN": 0.41, "HSE06": 0.42, "PBEsol": 0.34}, {"member": "bare In₀.₅Ga₀.₅As(110)", "note": "1s of N in SiMe2(NMe2)2, bonded to 2 C and Si, and to In of the surface; counted from free SiMe2(NMe2)2's N bonded to 2 C and Si; its sort is unchecked against measurements", "r²SCAN": 0.35, "HSE06": 0.38, "PBEsol": 0.27}], "agreement": {"margin": 0.1, "all methods": {"on_each_member's_sign": {"agree": 3, "disagree": 0}, "on_each_pair's_order": {"agree": 2, "disagree": 0, "too_close_to_tell": 1}}, "HSE06 against r²SCAN": {"on_each_member's_sign": {"agree": 3, "disagree": 0}, "on_each_pair's_order": {"agree": 2, "disagree": 0, "too_close_to_tell": 1}, "mean_difference": 0.0167, "mean_absolute_difference_as_percent_of_the_mean_size": 3.4, "mean_absolute_difference_in_changes_between_members_as_percent_of_their_mean_size": 5.7}, "PBEsol against r²SCAN": {"on_each_member's_sign": {"agree": 3, "disagree": 0}, "on_each_pair's_order": {"agree": 2, "disagree": 0, "too_close_to_tell": 1}, "mean_difference": -0.08, "mean_absolute_difference_as_percent_of_the_mean_size": 16.4, "mean_absolute_difference_in_changes_between_members_as_percent_of_their_mean_size": 5.7}}}, {"quantity": "C 1s binding energy from the clean face's vacuum level, in eV", "methods_and_checks": ["Plane-wave PAW DFT in VASP 6.6.1, as the difference of total energies with and without a core hole, corrected on a surface for the hole's periodic images. Each functional takes the same structure, which r²SCAN+rVV10 in our DFT code relaxed, mostly from a learned potential's proposal. Each element's binding energies are tied to one measured line, so the functionals' agreement on their size shows little, and it's their changes between members that test them. The runs have a frozen core, and on our test molecules r²SCAN's 2p shifts of Al, Si, P and S were on average 6 to 7% larger than all-electron PySCF's, by up to 0.6 eV, and some metals' were off by as large a share or more. A small shift whose initial- and final-state parts nearly cancel can be off by a larger one. A member with unlike atoms of an element gives the sort that its note names. Unless the quantity names an element, that atom can be of another element from one member to the next, as the one that binds comes first. Outside metals each face has its own zero, its vacuum level, so a change of binding energy between faces includes that of their potentials, and spectra wouldn't show it as it stands. Members can differ in their site and coverage, and their own records have the known errors."], "members": [{"member": "bare GaAs(110)", "note": "1s of C in SiMe2(NMe2)2, bonded to 3 H and N; its sort is unchecked against measurements", "r²SCAN": 290.95, "HSE06": 290.94, "PBEsol": 290.87}, {"member": "bare InP(110)", "note": "1s of C in SiMe2(NMe2)2, bonded to 3 H and N; its sort is unchecked against measurements", "r²SCAN": 290.89, "HSE06": 290.88, "PBEsol": 290.83}, {"member": "bare In₀.₅Ga₀.₅As(110)", "note": "1s of C in SiMe2(NMe2)2, bonded to 3 H and N; its sort is unchecked against measurements", "r²SCAN": 290.84, "HSE06": 290.84, "PBEsol": 290.76}], "agreement": {"margin": 0.1, "all methods": {"on_each_member's_sign": {"agree": 3, "disagree": 0}, "on_each_pair's_order": {"agree": 0, "disagree": 0, "too_close_to_tell": 3}}, "HSE06 against r²SCAN": {"on_each_member's_sign": {"agree": 3, "disagree": 0}, "on_each_pair's_order": {"agree": 0, "disagree": 0, "too_close_to_tell": 3}, "mean_difference": -0.00667, "mean_absolute_difference_as_percent_of_the_mean_size": 0.0, "mean_absolute_difference_in_changes_between_members_as_percent_of_their_mean_size": null}, "PBEsol against r²SCAN": {"on_each_member's_sign": {"agree": 3, "disagree": 0}, "on_each_pair's_order": {"agree": 1, "disagree": 0, "too_close_to_tell": 2}, "mean_difference": -0.0733, "mean_absolute_difference_as_percent_of_the_mean_size": 0.0, "mean_absolute_difference_in_changes_between_members_as_percent_of_their_mean_size": null}}}, {"quantity": "shift from free SiMe2(NMe2)2's C bonded to 3 H and N, in eV", "methods_and_checks": ["Plane-wave PAW DFT in VASP 6.6.1, as the difference of total energies with and without a core hole, corrected on a surface for the hole's periodic images. Each functional takes the same structure, which r²SCAN+rVV10 in our DFT code relaxed, mostly from a learned potential's proposal. Each element's binding energies are tied to one measured line, so the functionals' agreement on their size shows little, and it's their changes between members that test them. The runs have a frozen core, and on our test molecules r²SCAN's 2p shifts of Al, Si, P and S were on average 6 to 7% larger than all-electron PySCF's, by up to 0.6 eV, and some metals' were off by as large a share or more. A small shift whose initial- and final-state parts nearly cancel can be off by a larger one. A member with unlike atoms of an element gives the sort that its note names. Unless the quantity names an element, that atom can be of another element from one member to the next, as the one that binds comes first. Outside metals each face has its own zero, its vacuum level, so a change of binding energy between faces includes that of their potentials, and spectra wouldn't show it as it stands. Members can differ in their site and coverage, and their own records have the known errors."], "members": [{"member": "bare GaAs(110)", "note": "1s of C in SiMe2(NMe2)2, bonded to 3 H and N; counted from free SiMe2(NMe2)2's C bonded to 3 H and N; its sort is unchecked against measurements", "r²SCAN": -0.08, "HSE06": -0.11, "PBEsol": -0.14}, {"member": "bare InP(110)", "note": "1s of C in SiMe2(NMe2)2, bonded to 3 H and N; counted from free SiMe2(NMe2)2's C bonded to 3 H and N; its sort is unchecked against measurements", "r²SCAN": -0.14, "HSE06": -0.17, "PBEsol": -0.19}, {"member": "bare In₀.₅Ga₀.₅As(110)", "note": "1s of C in SiMe2(NMe2)2, bonded to 3 H and N; counted from free SiMe2(NMe2)2's C bonded to 3 H and N; its sort is unchecked against measurements", "r²SCAN": -0.2, "HSE06": -0.21, "PBEsol": -0.25}], "agreement": {"margin": 0.1, "all methods": {"on_each_member's_sign": {"agree": 2, "disagree": 0, "too_close_to_tell": 1}, "on_each_pair's_order": {"agree": 0, "disagree": 0, "too_close_to_tell": 3}}, "HSE06 against r²SCAN": {"on_each_member's_sign": {"agree": 2, "disagree": 0, "too_close_to_tell": 1}, "on_each_pair's_order": {"agree": 0, "disagree": 0, "too_close_to_tell": 3}, "mean_difference": -0.0233, "mean_absolute_difference_as_percent_of_the_mean_size": 16.7, "mean_absolute_difference_in_changes_between_members_as_percent_of_their_mean_size": null}, "PBEsol against r²SCAN": {"on_each_member's_sign": {"agree": 2, "disagree": 0, "too_close_to_tell": 1}, "on_each_pair's_order": {"agree": 1, "disagree": 0, "too_close_to_tell": 2}, "mean_difference": -0.0533, "mean_absolute_difference_as_percent_of_the_mean_size": 38.1, "mean_absolute_difference_in_changes_between_members_as_percent_of_their_mean_size": null}}}, {"quantity": "shift from free SiMe2(NMe2)2's C bonded to 3 H and Si, in eV", "methods_and_checks": ["Plane-wave PAW DFT in VASP 6.6.1, as the difference of total energies with and without a core hole, corrected on a surface for the hole's periodic images. Each functional takes the same structure, which r²SCAN+rVV10 in our DFT code relaxed, mostly from a learned potential's proposal. Each element's binding energies are tied to one measured line, so the functionals' agreement on their size shows little, and it's their changes between members that test them. The runs have a frozen core, and on our test molecules r²SCAN's 2p shifts of Al, Si, P and S were on average 6 to 7% larger than all-electron PySCF's, by up to 0.6 eV, and some metals' were off by as large a share or more. A small shift whose initial- and final-state parts nearly cancel can be off by a larger one. A member with unlike atoms of an element gives the sort that its note names. Unless the quantity names an element, that atom can be of another element from one member to the next, as the one that binds comes first. Outside metals each face has its own zero, its vacuum level, so a change of binding energy between faces includes that of their potentials, and spectra wouldn't show it as it stands. Members can differ in their site and coverage, and their own records have the known errors."], "members": [{"member": "bare GaAs(110)", "note": "1s of C in SiMe2(NMe2)2, bonded to 3 H and Si; counted from free SiMe2(NMe2)2's C bonded to 3 H and Si; its sort is unchecked against measurements", "r²SCAN": 0.0, "HSE06": -0.02, "PBEsol": -0.06}, {"member": "bare InP(110)", "note": "1s of C in SiMe2(NMe2)2, bonded to 3 H and Si; counted from free SiMe2(NMe2)2's C bonded to 3 H and Si; its sort is unchecked against measurements", "r²SCAN": -0.1, "HSE06": -0.12, "PBEsol": -0.15}, {"member": "bare In₀.₅Ga₀.₅As(110)", "note": "1s of C in SiMe2(NMe2)2, bonded to 3 H and Si; counted from free SiMe2(NMe2)2's C bonded to 3 H and Si; its sort is unchecked against measurements", "r²SCAN": -0.14, "HSE06": -0.15, "PBEsol": -0.19}], "agreement": {"margin": 0.1, "all methods": {"on_each_member's_sign": {"agree": 1, "disagree": 0, "too_close_to_tell": 2}, "on_each_pair's_order": {"agree": 1, "disagree": 0, "too_close_to_tell": 2}}, "HSE06 against r²SCAN": {"on_each_member's_sign": {"agree": 1, "disagree": 0, "too_close_to_tell": 2}, "on_each_pair's_order": {"agree": 1, "disagree": 0, "too_close_to_tell": 2}, "mean_difference": -0.0167, "mean_absolute_difference_as_percent_of_the_mean_size": null, "mean_absolute_difference_in_changes_between_members_as_percent_of_their_mean_size": null}, "PBEsol against r²SCAN": {"on_each_member's_sign": {"agree": 1, "disagree": 0, "too_close_to_tell": 2}, "on_each_pair's_order": {"agree": 1, "disagree": 0, "too_close_to_tell": 2}, "mean_difference": -0.0533, "mean_absolute_difference_as_percent_of_the_mean_size": null, "mean_absolute_difference_in_changes_between_members_as_percent_of_their_mean_size": null}}}, {"quantity": "shift from the substrate's own line, of a surface atom that the species has changed, in eV", "methods_and_checks": ["Plane-wave PAW DFT in VASP 6.6.1, as the difference of total energies with and without a core hole, corrected on a surface for the hole's periodic images. Each functional takes the same structure, which r²SCAN+rVV10 in our DFT code relaxed, mostly from a learned potential's proposal. Each element's binding energies are tied to one measured line, so the functionals' agreement on their size shows little, and it's their changes between members that test them. The runs have a frozen core, and on our test molecules r²SCAN's 2p shifts of Al, Si, P and S were on average 6 to 7% larger than all-electron PySCF's, by up to 0.6 eV, and some metals' were off by as large a share or more. A small shift whose initial- and final-state parts nearly cancel can be off by a larger one. A member with unlike atoms of an element gives the sort that its note names. Unless the quantity names an element, that atom can be of another element from one member to the next, as the one that binds comes first. Outside metals each face has its own zero, its vacuum level, so a change of binding energy between faces includes that of their potentials, and spectra wouldn't show it as it stands. Members can differ in their site and coverage, and their own records have the known errors."], "members": [{"member": "bare GaAs(110)", "note": "2p3/2 of surface Ga bonded to 3 As, and to N of the species; its sort is unchecked against measurements", "r²SCAN": 0.1, "HSE06": 0.12, "PBEsol": 0.08}, {"member": "bare InP(110)", "note": "3d5/2 of surface In bonded to 3 P, and to N of the species; its sort is unchecked against measurements", "r²SCAN": 0.05, "HSE06": 0.06, "PBEsol": 0.03}, {"member": "bare In₀.₅Ga₀.₅As(110)", "note": "3d5/2 of surface In bonded to 3 As, and to N of the species; its sort is unchecked against measurements", "r²SCAN": 0.12, "HSE06": 0.15, "PBEsol": 0.09}], "agreement": {"margin": 0.1, "all methods": {"on_each_member's_sign": {"agree": 0, "disagree": 0, "too_close_to_tell": 3}, "on_each_pair's_order": {"agree": 0, "disagree": 0, "too_close_to_tell": 3}}, "HSE06 against r²SCAN": {"on_each_member's_sign": {"agree": 1, "disagree": 0, "too_close_to_tell": 2}, "on_each_pair's_order": {"agree": 0, "disagree": 0, "too_close_to_tell": 3}, "mean_difference": 0.02, "mean_absolute_difference_as_percent_of_the_mean_size": null, "mean_absolute_difference_in_changes_between_members_as_percent_of_their_mean_size": null}, "PBEsol against r²SCAN": {"on_each_member's_sign": {"agree": 0, "disagree": 0, "too_close_to_tell": 3}, "on_each_pair's_order": {"agree": 0, "disagree": 0, "too_close_to_tell": 3}, "mean_difference": -0.0233, "mean_absolute_difference_as_percent_of_the_mean_size": null, "mean_absolute_difference_in_changes_between_members_as_percent_of_their_mean_size": null}}}]}